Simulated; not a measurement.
{"material": "AlN with Zn on 12.5% of the cation sites and Ge on 12.5% of the cation sites, stress-free", "series": ["AlN with 6 Zn on cation sites and 6 X on cation sites, in a cell of 48 formula units, stress-free: the element X changes", "AlN with 6 X on cation sites and 6 Ge on cation sites, in a cell of 48 formula units, stress-free: the element X changes", "AlN with n Zn on cation sites and n Ge on cation sites, in a cell of 48 formula units, stress-free: the number n changes"], "method": "Plane-wave PAW DFT in our DFT code, with static nuclei, in a neutral periodic cell of 48 formula units, Al36Zn6Ge6N48. Structures were searched with the learned potential PET-MAD, which also proposed the steps, and relaxed on r²SCAN+rVV10's forces at the k-point (¼, ¼, ¼). Values in r²SCAN, PBEsol and LDA are each relaxed again in that functional, on its own lattice, and HSE06's are single points on the r²SCAN+rVV10 structures. Energies, gaps and charges are taken on four k-points that include Γ, after a search for lower electronic states, which also tries spin in the main method, and in the others if the gap is narrow. A gap is between the last filled and the first empty level there, a defect's included. The smooth cutoff is centred at 570 eV, or 510 eV in HSE06. The cell's size and c/a are free, and it keeps its hexagonal shape. The cations are in one fixed quasi-random arrangement. Coordinations are Hoppe's effective ones, with their weighted bond lengths. The dopants' and vacancies' sites aren't searched again in the reversed state, so it can differ in energy. Uniform reversal is a climbing elastic band on which the columns of atoms along c are held in step. The atoms are otherwise free. A barrier is its top over the starting state. That top wasn't tested for a second unstable direction, so a lower way may lie beside it. The polarisation is half the charge that a reversal moves along c, by Berry phases. Those phases, and the images' and the reversed state's energies, are at (¼, ¼, ¼). The steepest slope is the field along c at which the band's own path would run downhill throughout. Nothing is relaxed in a field, so it only estimates the intrinsic coercive field. Real films switch by nuclei and moving walls, at lower fields. The free path holds no atoms, and its barrier depends on the cell's size. It was searched with PET-MAD, on which its way between the saddles rests. The other methods have only the saddle that is highest in the main one.", "known_errors": ["The checks against measurements give mean differences, for r²SCAN+rVV10 unless another method is named. Our marks were set beforehand. A value's is in brackets, and changes between compositions or stresses have to be within 50% of their size, with 80% going the right way.", "The polarisation, against the remanent one of AlScN, AlBN, AlYN, AlGdN, GaScN and ZnMgO films: 7% off on 15 values (mark 10%); the changes are 37% off; 6 of 6 go the right way. This met our marks.", "The steepest slope of a uniform reversal's energy against its polarisation, in stress-free cells, against alloy films' coercive fields: 4.0 times as large on 9 values (mark 50%). This missed our marks. In clamped AlScN it's 6 times. Films switch by nuclei and moving walls.", "That slope's relative changes, against those of coercive fields: the changes are 39% off; 12 of 14 go the right way. This met our marks.", "Barriers have no measured values. Other dopants weren't checked, nor the effects of vacancies.", "VASP's r²SCAN+rVV10 differs by 1% on 6 barriers (of 228 meV per formula unit on average).", "In undoped crystals, on 24 barriers (of 409 meV per formula unit on average), the differences from the RPA are 3% for r²SCAN+rVV10, 4% for r²SCAN, 8% for PBEsol, 4% for LDA and 2% for HSE06.", "The free path is searched twice, the second time harder, and the lower sound one is kept. ", "Our DFT code warns that the Berry phases' mesh is coarse, but 2×2×4 k-points changed 7 polarisations by 0.2% at most.", "Another quasi-random arrangement of the dopants changed 12 uniform barriers by 4% on average, and 19 meV per formula unit at most."], "starting_state": {"r²SCAN+rVV10": {"a_A": 3.124, "c_A": 5.037, "c_over_a": 1.613, "mean_u": 0.3798, "least_and_most_buckling_of_a_column_A": [0.51, 0.68], "volume_per_cation_site_A3": 21.28, "by_element": {"Al": {"coordination": 3.9, "bond_A": 1.886, "bader_charge_e": 2.5}, "Ge": {"coordination": 3.9, "bond_A": 1.874, "bader_charge_e": 2.07}, "Zn": {"coordination": 3.9, "bond_A": 2.013, "bader_charge_e": 1.11}, "N": {"coordination": 3.9, "bond_A": 1.896, "bader_charge_e": -2.27}}}, "gap_eV": {"r²SCAN+rVV10": 2.49, "HSE06": 3.42}}, "uniform_reversal": {"by the layered hexagonal structure": {"motion": "Each buckled layer flattens, and buckles the other way.", "barrier_meV_per_formula_unit": {"r²SCAN+rVV10": 297.9, "r²SCAN": 307.9, "PBEsol": 263.6, "LDA": 266.4, "HSE06": 296.3}, "polarisation_uC_per_cm2": {"r²SCAN+rVV10": 135.7, "r²SCAN": 135.3, "PBEsol": 134.9, "LDA": 137.3}, "steepest_slope_as_a_field_there_and_back_MV_per_cm": {"r²SCAN+rVV10": [36.4, 35.7], "r²SCAN": [37.6, 36.7], "PBEsol": [32.2, 31.6], "LDA": [33.0, 32.4]}, "reversed_state's_energy_meV_per_formula_unit": {"r²SCAN+rVV10": -3.7, "r²SCAN": -3.6, "PBEsol": -3.3, "LDA": -3.4}, "r²SCAN+rVV10": {"anions'_mean_travel_against_the_cations_A": 1.211, "effective_charge_of_an_anion_over_that_travel_e": -2.98, "images": {"charge_switched_uC_per_cm2": [0.0, 7.7, 18.6, 34.4, 57.6, 90.2, 131.6, 177.3, 211.9, 236.2, 252.5, 263.5, 271.4], "energy_meV_per_formula_unit": [0.0, 20.9, 72.4, 144.7, 222.9, 281.1, 298.4, 281.0, 221.7, 141.3, 68.2, 17.1, -3.7], "largest_force_left_eV_per_A": 0.08}}, "top": {"r²SCAN+rVV10": {"a_A": 3.301, "c_A": 4.259, "c_over_a": 1.29, "mean_u": 0.4967, "least_and_most_buckling_of_a_column_A": [0.01, 0.02], "volume_per_cation_site_A3": 20.1, "by_element": {"Al": {"coordination": 4.4, "bond_A": 1.939, "bader_charge_e": 2.52}, "Ge": {"coordination": 4.4, "bond_A": 1.919, "bader_charge_e": 2.15}, "Zn": {"coordination": 4.5, "bond_A": 2.057, "bader_charge_e": 1.16}, "N": {"coordination": 4.4, "bond_A": 1.947, "bader_charge_e": -2.31}}}, "gap_eV": {"r²SCAN+rVV10": 1.72, "HSE06": 2.65}}}}, "lowest_free_path_found": {"search": "PET-MAD relaxed 10 paths, towards 1 reversed state. The one that was kept, by its r²SCAN+rVV10 top, began as the route by the layered hexagonal structure, taken as a moving front. It has 17 high summits in PET-MAD, of which r²SCAN+rVV10 refined 1.", "barrier_meV_per_formula_unit": {"r²SCAN+rVV10": 89.4, "r²SCAN": 85.3, "PBEsol": 86.4, "LDA": 90.5, "HSE06": 84.0}, "r²SCAN+rVV10": {"barrier_eV_per_cell": 4.29, "barrier_over_the_lowest_uniform_one": 0.3, "columns_at_the_top": {"under a fifth of the way": 7, "on their way": 1, "over four fifths of the way": 16}}, "top": {"r²SCAN+rVV10": {"a_A": 3.136, "c_A": 5.1, "c_over_a": 1.626, "mean_u": 0.5437, "least_and_most_buckling_of_a_column_A": [-0.7, 0.66], "volume_per_cation_site_A3": 21.71, "by_element": {"Al": {"coordination": 3.9, "bond_A": 1.883, "bader_charge_e": 2.5}, "Ge": {"coordination": 4.0, "bond_A": 1.869, "bader_charge_e": 2.09}, "Zn": {"coordination": 3.9, "bond_A": 2.014, "bader_charge_e": 1.11}, "N": {"coordination": 3.8, "bond_A": 1.891, "bader_charge_e": -2.27}}}, "gap_eV": {"r²SCAN+rVV10": 2.43, "HSE06": 3.35}}}, "changes": {"from": "AlN, stress-free", "the barrier to uniform reversal by the layered hexagonal structure, in meV per formula unit": {"r²SCAN+rVV10": 71.7, "r²SCAN": 73.1, "PBEsol": 69.1, "LDA": 72.3, "HSE06": 72.7, "methods_agree_on_the_sign": "yes"}, "the barrier on the lowest free path found, in meV per formula unit": {"r²SCAN+rVV10": -5.6, "r²SCAN": -6.1, "PBEsol": -6.1, "LDA": -5.5, "HSE06": -8.0, "methods_agree_on_the_sign": "yes"}, "the polarisation that reverses by the layered hexagonal structure, in μC/cm²": {"r²SCAN+rVV10": 0.7, "r²SCAN": 0.6, "PBEsol": 1.1, "LDA": 1.3, "methods_agree_on_the_sign": "yes"}}, "r²SCAN+rVV10_structure_at_the_top_by_the_layered_hexagonal_structure": {"cell_A": [[9.903, 0.0, 0.0], [0.0, 11.435, 0.0], [0.0, 0.0, 8.519]], "fractional_positions": {"Al": "0.9997 0.9986 0.9727; 0.1660 0.2504 0.9675; 0.0019 0.1668 0.2208; 0.1650 0.4142 0.2149; 0.9979 0.9992 0.4689; 0.1669 0.2494 0.4735; 0.9999 0.1653 0.7205; 0.1613 0.4139 0.7256; 0.0002 0.5002 0.9651; 0.9980 0.6656 0.2265; 0.1696 0.9202 0.2299; 0.9997 0.5005 0.4762; 0.1628 0.7499 0.4789; 0.9956 0.6661 0.7154; 0.1658 0.9194 0.7120; 0.3338 0.1676 0.2248; 0.4990 0.4156 0.2194; 0.4983 0.2511 0.4792; 0.3311 0.4984 0.9563; 0.5024 0.7496 0.9593; 0.5000 0.9207 0.2164; 0.5037 0.7505 0.4820; 0.5025 0.9185 0.7259; 0.8347 0.2490 0.9649; 0.6644 0.1679 0.2246; 0.6668 0.9985 0.4688; 0.8336 0.2471 0.4765; 0.6681 0.1638 0.7178; 0.8360 0.4140 0.7202; 0.6685 0.4987 0.9570; 0.8342 0.7527 0.9664; 0.8317 0.9215 0.2172; 0.6674 0.5000 0.4847; 0.8336 0.7542 0.4752; 0.6717 0.6679 0.7211; 0.8330 0.9204 0.7244", "Ge": "0.1626 0.7514 0.9623; 0.4993 0.2527 0.9627; 0.3323 0.6628 0.2199; 0.3323 0.4985 0.4850; 0.8351 0.4150 0.2213; 0.6691 0.6647 0.2209", "Zn": "0.3352 0.0008 0.9687; 0.3381 0.0022 0.4733; 0.3299 0.1589 0.7173; 0.5028 0.4159 0.7215; 0.3338 0.6716 0.7213; 0.6667 0.0016 0.9722", "N": "0.9996 0.0017 0.2194; 0.1608 0.2533 0.2174; 0.9989 0.1669 0.4675; 0.1663 0.4205 0.4668; 0.9994 0.0018 0.7187; 0.1556 0.2542 0.7201; 0.9989 0.1656 0.9705; 0.1640 0.4197 0.9698; 0.9965 0.4991 0.2195; 0.1665 0.7454 0.2188; 0.9972 0.6646 0.4674; 0.1541 0.9090 0.4663; 0.9979 0.5007 0.7185; 0.1554 0.7513 0.7197; 0.9997 0.6649 0.9717; 0.1557 0.9083 0.9727; 0.3326 0.0001 0.2195; 0.5048 0.2537 0.2179; 0.3330 0.1819 0.4530; 0.4987 0.4233 0.4548; 0.3333 0.9866 0.7194; 0.5075 0.2463 0.7212; 0.3352 0.1819 0.9860; 0.5007 0.4219 0.9832; 0.3296 0.4994 0.2185; 0.5021 0.7402 0.2183; 0.3326 0.6636 0.4554; 0.5109 0.9073 0.4618; 0.3235 0.4969 0.7184; 0.5109 0.7494 0.7201; 0.3289 0.6665 0.9830; 0.5048 0.9059 0.9763; 0.6691 0.0042 0.2325; 0.8342 0.2537 0.2187; 0.6671 0.1712 0.4687; 0.8341 0.4158 0.4679; 0.6689 0.0008 0.7050; 0.8345 0.2504 0.7194; 0.6662 0.1781 0.9702; 0.8353 0.4170 0.9703; 0.6727 0.4997 0.2193; 0.8310 0.7485 0.2188; 0.6700 0.6643 0.4658; 0.8354 0.9153 0.4672; 0.6789 0.5046 0.7190; 0.8338 0.7508 0.7195; 0.6700 0.6633 0.9730; 0.8414 0.9125 0.9705"}}, "run_times": ["one route's r²SCAN+rVV10 relaxations and elastic bands in our DFT code, with starts and steps from PET-MAD (96 atoms): 749 s on 8 vCPUs (AMD EPYC 9755).", "a search for paths with PET-MAD, and its r²SCAN+rVV10 saddles in our DFT code, 2 runs (96 atoms): 2,786 to 6,515 s each on 16 vCPUs (AMD EPYC 9755, Intel Xeon 6975P-C).", "r²SCAN+rVV10 single points in our DFT code, with a search for lower electronic states and Bader charges (96 atoms): 428 s on 8 vCPUs (AMD EPYC 9755).", "the phases, bands and saddle relaxed again in r²SCAN, in our DFT code, with steps from PET-MAD (96 atoms): 516 s on 8 vCPUs (AMD EPYC 9755).", "r²SCAN single points in our DFT code, with a search for lower electronic states (96 atoms): 121 s on 8 vCPUs (AMD EPYC 9755).", "the phases, bands and saddle relaxed again in PBEsol, in our DFT code, with steps from PET-MAD (96 atoms): 339 s on 8 vCPUs (AMD EPYC 9755).", "PBEsol single points in our DFT code, with a search for lower electronic states (96 atoms): 83 s on 8 vCPUs (AMD EPYC 9755).", "the phases, bands and saddle relaxed again in LDA, in our DFT code, with steps from PET-MAD (96 atoms): 393 s on 8 vCPUs (AMD EPYC 9755).", "LDA single points in our DFT code, with a search for lower electronic states (96 atoms): 73 s on 8 vCPUs (AMD EPYC 9755).", "HSE06 single points in our DFT code, with a search for lower electronic states (96 atoms): 33 s on one H100.", "r²SCAN+rVV10 single points in our DFT code, with a search for lower electronic states and Berry phases (96 atoms): 136 s on 8 vCPUs (AMD EPYC 9755).", "r²SCAN single points in our DFT code, with a search for lower electronic states and Berry phases (96 atoms): 133 s on 8 vCPUs (AMD EPYC 9755).", "PBEsol single points in our DFT code, with a search for lower electronic states and Berry phases (96 atoms): 124 s on 8 vCPUs (AMD EPYC 9755).", "LDA single points in our DFT code, with a search for lower electronic states and Berry phases (96 atoms): 117 s on 8 vCPUs (AMD EPYC 9755)."]}